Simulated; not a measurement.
{"formula": "LaFeCoB2", "space_group": "I-4m2", "property": "orbital make-up of the electronic states", "method": {"name": "r²SCAN, with Löwdin's projections of the states", "program": "our DFT code", "known_error": "In our tests on 61 crystals, our DFT code and VASP agreed within 0.05 eV on a centre and 1 point on a share nine times in ten, but another choice of orbitals often changes a share by 10 to 60% of itself, and typically moves a centre by 0.1 eV, or by 0.3 for an early metal's d and 0.7 for a metal's p."}, "notes": ["Our DFT code projects the states on free atoms' orbitals, made orthogonal by Löwdin's method, and our own script averages over energy, so counts and shares are approximate.", "A shell's centre is the mean energy of the middle 80% of its filled states, over all its element's atoms, and its marks are the means around their 10% and 90% points. Its count includes its share of the bonds, so a formally empty shell has one too.", "Energies are from the Fermi level, and states are counted down to −12 eV, or −17 for La 5d and B 2p. A shell may have gaps between its marks, so its centre is a mean and needn't be a level. Weight in a distant band can pull a mark far out, and the centre too.", "Densities of states are of both spins, and are converged to about 5%, except beside narrow peaks and in dips. Those at the Fermi level are averaged over about 0.1 eV, so beside a steep edge they take in its tail.", "The rest of the states lies in shells that aren't named, such as most elements' outer s, or in no orbital, as between the atoms. Most metals' empty p shells aren't projected on, so their neighbours' counts and shares take in part of that weight.", "The d shell of La is wide enough to take in part of the neighbours' states, so its weight in the filled states and at the Fermi level can be too high.", "The f shell of La is empty in the free atom, so its count is mixed in from other states, and its weight in the filled states and at the Fermi level depends much on the projection.", "The remaining notes are on the crystal's structure and ground state.", "r²SCAN puts the magnetic metals Cr, Fe and Co too low in energy beside many of their compounds, so one that has been made can seem unstable, most of all where that element is among its competing phases."], "values": {"filled_shells": {"La 5d": {"electrons_per_atom": 2.0, "centre_eV": -2.81, "lower_mark_eV": -7.6, "upper_mark_eV": -0.4}, "La 4f": {"electrons_per_atom": 0.2, "centre_eV": -2.04, "lower_mark_eV": -5.4, "upper_mark_eV": -0.3}, "Fe 3d": {"electrons_per_atom": 6.9, "centre_eV": -1.86, "lower_mark_eV": -4.3, "upper_mark_eV": -0.4}, "Co 3d": {"electrons_per_atom": 7.8, "centre_eV": -2.09, "lower_mark_eV": -4.2, "upper_mark_eV": -0.5}, "B 2p": {"electrons_per_atom": 2.5, "centre_eV": -3.06, "lower_mark_eV": -5.5, "upper_mark_eV": -1.4}}, "states_at_the_fermi_level_per_eV_per_atom": 0.31, "mean_states_per_eV_per_atom_in_ranges_from_the_fermi_level": {"−1.5 to 0 eV": 1.06, "−0.3 to 0 eV": 0.56, "0 to 0.3 eV": 0.3, "0 to 1.5 eV": 0.51}, "shares_at_the_fermi_level_percent": {"Fe 3d": 33, "Co 3d": 24, "La 5d": 22, "B 2p": 13, "La 4f": 3, "the rest": 4}, "states_at_the_fermi_level_per_eV_per_atom_of_its_element": {"La 5d": 0.34, "La 4f": 0.045, "Fe 3d": 0.51, "Co 3d": 0.37, "B 2p": 0.1}}, "structure": {"cell": {"a": 3.652, "c": 10.043}, "sites": [["La", "2a", 0, 0, 0], ["Fe", "2c", 0, 0.5, 0.25], ["Co", "2d", 0, 0.5, 0.75], ["B", "4e", 0, 0, 0.324]], "relaxed_in": "r²SCAN", "starting_structure": "a calculated one from the Open Quantum Materials Database"}, "ground_state": {"method": "r²SCAN", "program": "our DFT code", "energy_above_hull_meV_per_atom": 67, "magnetic_order": "none"}, "notes_on_the_results": {"notes": ["Within 1.5 eV of the Fermi level the density of states, per eV and atom and averaged over about 0.1 eV, is highest (1.59) at −0.40 eV. It stays above half of that from −0.78 to −0.23 eV. Within 1.5 eV of the Fermi level it is lowest (0.26) at +0.10 eV."]}, "run_times": {"this_property": ["Our DFT code, r²SCAN single point with density of states (5 atoms, 10×10×10 k-mesh, 19×19×19 k-mesh for the density of states): 43 s on 4 vCPUs (AMD EPYC)."]}}